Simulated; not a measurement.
{"formula": "Cs7Fe2O8", "space_group": "P2_1/c", "property": "electric field gradients and quadrupole couplings", "method": {"name": "r²SCAN+U (U = 2.5 eV on Fe)", "program": "dft", "known_error": "In our tests on 74 crystals, none a known magnet or with a U, 83 quadrupole couplings lay typically 10% from the measured ones, but small ones can be far off, and in four salts with nearly degenerate d orbitals Fe's Mössbauer splittings were mostly 1.6 to 3 times too large."}, "notes": ["The gradients are for atoms at rest. Vzz is the tensor's principal value of largest size. A coupling is the size of eQVzz/h, for the isotope's tabulated quadrupole moment Q (Stone, IAEA, INDC(NDS)-0833, 2021). A site's number counts its element's sites in the structure's order.", "The gradients are those of the magnetic state, whose order, uneven filling of the orbitals or slight distortion can give a site a gradient or an asymmetry that the structure's symmetry forbids. Where it makes a site's atoms differ, the largest is given. An NQR line leaves out the hyperfine field of that order, which would split it.", "The remaining notes are on the crystal's structure and ground state.", "In our tests on oxides, the gap in r²SCAN with a U missed measured ones by 0.5 eV on average, and was about as often too wide as too narrow.", "r²SCAN+U can choose the wrong magnetic order, or give one to a crystal that really has none."], "caution": "Some of these results are doubtful; see the notes after them.", "structure": {"cell": {"a": 6.632, "b": 11.084, "c": 21.747, "beta": 92.32}, "sites": [["Cs", "4e", 0.1024, 0.0561, 0.1251], ["Cs", "4e", 0.114, 0.6675, 0.8039], ["Cs", "4e", 0.1992, 0.0594, 0.451], ["Cs", "4e", 0.2798, 0.7167, 0.1334], ["Cs", "4e", 0.307, 0.1074, 0.9665], ["Cs", "4e", 0.3735, 0.5039, 0.2872], ["Cs", "4e", 0.394, 0.1459, 0.61], ["Fe", "4e", 0.2236, 0.1662, 0.2914], ["Fe", "4e", 0.2194, 0.726, 0.4722], ["O", "4e", 0.0044, 0.696, 0.9365], ["O", "4e", -0.0078, 0.5885, 0.2314], ["O", "4e", 0.1789, 0.2158, 0.8403], ["O", "4e", 0.2111, 0.6153, 0.5323], ["O", "4e", 0.3124, 0.641, 0.4076], ["O", "4e", 0.3355, 0.2414, 0.2324], ["O", "4e", 0.3675, 0.049, 0.3216], ["O", "4e", 0.3658, 0.6547, 0.0093]], "relaxed_in": "r²SCAN+U (U = 2.5 eV on Fe)", "starting_structure": "a calculated one from the Materials Cloud three-dimensional crystals database, as copied in the data set Massive Atomic Diversity"}, "values": {"sites": {"Cs1": {"Vzz_1e21_V_per_m2": -9.14, "asymmetry": 0.72, "isotope": "133Cs", "quadrupole_coupling_size_MHz": 0.758, "highest_NQR_line_MHz": 0.153}, "Cs2": {"Vzz_1e21_V_per_m2": 10.8, "asymmetry": 0.79, "isotope": "133Cs", "quadrupole_coupling_size_MHz": 0.892, "highest_NQR_line_MHz": 0.178}, "Cs3": {"Vzz_1e21_V_per_m2": 6.03, "asymmetry": 0.97, "isotope": "133Cs", "quadrupole_coupling_size_MHz": 0.5, "highest_NQR_line_MHz": 0.096}, "Cs4": {"Vzz_1e21_V_per_m2": 17.8, "asymmetry": 0.38, "isotope": "133Cs", "quadrupole_coupling_size_MHz": 1.47, "highest_NQR_line_MHz": 0.311}, "Cs5": {"Vzz_1e21_V_per_m2": 8.11, "asymmetry": 0.89, "isotope": "133Cs", "quadrupole_coupling_size_MHz": 0.672, "highest_NQR_line_MHz": 0.132}, "Cs6": {"Vzz_1e21_V_per_m2": 13.2, "asymmetry": 0.25, "isotope": "133Cs", "quadrupole_coupling_size_MHz": 1.09, "highest_NQR_line_MHz": 0.233}, "Cs7": {"Vzz_1e21_V_per_m2": 6.67, "asymmetry": 0.39, "isotope": "133Cs", "quadrupole_coupling_size_MHz": 0.553, "highest_NQR_line_MHz": 0.117}, "Fe1": {"Vzz_1e21_V_per_m2": -1.21, "asymmetry": 0.87}, "Fe2": {"Vzz_1e21_V_per_m2": 1.92, "asymmetry": 0.65}, "O1": {"Vzz_1e21_V_per_m2": 5.84, "asymmetry": 0.58, "Vzz_axis": "at 22° to its shortest bond (to Fe)", "isotope": "17O", "quadrupole_coupling_size_MHz": 3.61, "highest_NQR_line_MHz": 1.03}, "O2": {"Vzz_1e21_V_per_m2": 9.38, "asymmetry": 0.5, "Vzz_axis": "towards a neighbouring Fe", "isotope": "17O", "quadrupole_coupling_size_MHz": 5.8, "highest_NQR_line_MHz": 1.67}, "O3": {"Vzz_1e21_V_per_m2": 8.52, "asymmetry": 0.66, "Vzz_axis": "at 14° to its shortest bond (to Fe)", "isotope": "17O", "quadrupole_coupling_size_MHz": 5.28, "highest_NQR_line_MHz": 1.48}, "O4": {"Vzz_1e21_V_per_m2": 6.75, "asymmetry": 0.59, "Vzz_axis": "at 19° to its shortest bond (to Fe)", "isotope": "17O", "quadrupole_coupling_size_MHz": 4.18, "highest_NQR_line_MHz": 1.18}, "O5": {"Vzz_1e21_V_per_m2": 6.77, "asymmetry": 0.39, "Vzz_axis": "at 20° to its shortest bond (to Fe)", "isotope": "17O", "quadrupole_coupling_size_MHz": 4.19, "highest_NQR_line_MHz": 1.22}, "O6": {"Vzz_1e21_V_per_m2": 9.15, "asymmetry": 0.55, "Vzz_axis": "at 13° to its shortest bond (to Fe)", "isotope": "17O", "quadrupole_coupling_size_MHz": 5.66, "highest_NQR_line_MHz": 1.61}, "O7": {"Vzz_1e21_V_per_m2": 8.75, "asymmetry": 0.49, "Vzz_axis": "at 13° to its shortest bond (to Fe)", "isotope": "17O", "quadrupole_coupling_size_MHz": 5.42, "highest_NQR_line_MHz": 1.56}, "O8": {"Vzz_1e21_V_per_m2": 6.94, "asymmetry": 0.58, "Vzz_axis": "at 19° to its shortest bond (to Fe)", "isotope": "17O", "quadrupole_coupling_size_MHz": 4.3, "highest_NQR_line_MHz": 1.22}}}, "ground_state": {"method": "r²SCAN+U", "program": "dft", "energy_above_hull_meV_per_atom": 0, "magnetic_order": "ferromagnetic", "kind_of_order_is_decided_in_this_method": false}, "notes_on_the_results": {"notes": ["By Löwdin's projections, O2's p orbital along the axis of Vzz holds 1.44 electrons, and the two across it 1.71 each on average; O6's p orbital along the axis of Vzz holds 1.44 electrons, and the two across it 1.71 each on average; O7's p orbital along the axis of Vzz holds 1.46 electrons, and the two across it 1.70 each on average. These counts move charge from anions to cations, so they compare only between sites with like neighbours, and to about 0.03 electron. In our tests such counts followed large changes of a gradient, but not always those of about 10%.", "Where the asymmetry is near 1, Vzz's sign and axis say little.", "The remaining notes are on the crystal's structure and ground state.", "The magnetic order is undecided, since the lowest states are too close to rank with confidence.", "The electrons with a U may settle in several states, and this is the lowest that a search found in this cell."]}, "run_times": {"this_property": ["r²SCAN+U single point with electric field gradients (68 atoms, 36 k-points, spin-polarised): 12 min on 16 vCPUs (Intel Xeon).", "r²SCAN+U single point (68 atoms, 36 k-points, spin-polarised): 11 min on 16 vCPUs (Intel Xeon).", "Together these used 6.2 vCPU-hours."]}}